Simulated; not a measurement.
{"material": "amorphous Hf₅₅Si₂₆Al₁₉ oxide", "nominal_atomic_percent": {"Al": 6.54, "Hf": 18.93, "O": 65.58, "Si": 8.95}, "how_its_cells_were_made": "The learned potential PET-MAD-S 1.6 cooled 6 melts of about 101 atoms (starting temperature 3900 to 4400 K) at 86 to 98 K/ps, with its pressure corrected to DFT's, to 45% of their starting temperature, and then to 300 K in a few ps. VASP, in r²SCAN+rVV10 without spin, then relaxed each glass's atoms and volume at 0 K. Springs kept the hot anions from pairing. So fast a quench leaves more disorder than a real glass has, and the composition may really crystallise or unmix.", "cell": "Number 6 of 6. One cell's values scatter about the glass's.", "atoms_in_the_cell": {"Al": 8, "Hf": 19, "O": 68, "Si": 9}, "structure": {"method": "A learned potential's quench, last relaxed in r²SCAN+rVV10 by our DFT code.", "cubic_cell_side_angstrom": 10.862, "positions_angstrom": {"Al": [[5.18, 0.71, 5.55], [10.33, 9.38, 8.61], [0.56, 1.79, 8.61], [7.48, 9.66, 8.68], [10.37, 1.24, 5.4], [6.75, 10.51, 3.27], [0.25, 8.72, 0.81], [9.24, 8.35, 3.04]], "Hf": [[1.73, 7.08, 3.5], [6.56, 3.01, 3.87], [2.48, 8.94, 6.56], [3.54, 9.65, 1.2], [6.77, 4.46, 0.94], [5.04, 7.71, 8.03], [9.51, 4.71, 9.52], [2.28, 1.65, 6.13], [1.6, 4.21, 0.18], [3.58, 1.97, 2.63], [4.64, 8.7, 4.23], [10.02, 4.42, 5.9], [7.38, 6.03, 4.85], [9.28, 1.95, 2.4], [1.05, 10.25, 3.54], [1.17, 3.91, 3.54], [4.68, 5.6, 3.14], [1.31, 6.96, 9.08], [9.91, 5.71, 2.14]], "O": [[9.11, 1.52, 0.44], [3.57, 5.21, 6.83], [2.2, 3.26, 1.85], [3.56, 0.08, 5.92], [0.32, 3.12, 9.77], [0.74, 8.74, 7.58], [2.69, 5.9, 10.42], [7.63, 3.08, 2.02], [1.12, 5.73, 1.95], [5.19, 9.84, 2.46], [2.54, 9.02, 4.41], [8.96, 0.94, 6.36], [9.94, 7.66, 1.52], [1.92, 6.94, 5.6], [3.67, 7.4, 2.85], [10.3, 0.6, 3.58], [7.48, 4.41, 9.72], [2.57, 0.17, 2.47], [10.45, 3.62, 2.04], [4.37, 8.19, 6.13], [6.51, 1.88, 5.92], [4.4, 1.26, 0.91], [10.57, 10.37, 0.96], [8.04, 9.5, 2.85], [9.07, 6.5, 8.77], [3.98, 2.64, 6.43], [1.71, 8.7, 1.8], [5.01, 5.71, 1.03], [5.43, 4.51, 5.11], [8.64, 10.01, 9.95], [3.1, 3.13, 10.23], [4.98, 3.55, 2.47], [0.23, 8.46, 9.97], [8.59, 5.25, 0.74], [8.63, 6.77, 3.49], [9.43, 4.0, 7.7], [4.53, 1.1, 9.18], [8.11, 4.15, 5.0], [0.92, 5.66, 7.64], [2.2, 2.21, 4.19], [4.03, 8.05, 0.13], [2.93, 7.42, 8.11], [6.88, 7.0, 6.96], [6.2, 8.7, 9.18], [1.37, 4.21, 5.73], [5.99, 10.14, 4.85], [6.74, 5.11, 3.0], [0.39, 2.11, 6.89], [4.98, 1.59, 4.0], [0.01, 8.53, 3.77], [0.96, 0.06, 5.49], [2.14, 0.98, 8.25], [6.84, 10.76, 7.51], [2.82, 5.19, 3.8], [5.76, 7.07, 4.19], [5.74, 4.05, 7.73], [7.58, 1.22, 3.45], [3.72, 9.68, 8.1], [7.51, 2.18, 8.36], [0.22, 5.64, 10.36], [10.31, 2.86, 4.55], [8.81, 8.76, 7.73], [10.57, 0.32, 9.22], [9.11, 6.39, 6.13], [2.73, 10.46, 10.43], [5.73, 3.03, 10.31], [5.07, 6.19, 9.34], [10.81, 5.51, 4.09]], "Si": [[6.58, 3.37, 8.89], [2.02, 5.54, 6.43], [4.35, 2.13, 10.41], [4.23, 6.49, 10.66], [9.67, 0.18, 10.65], [8.46, 7.14, 7.44], [3.28, 0.05, 9.0], [4.68, 4.08, 6.51], [7.54, 1.24, 7.0]]}}, "density": {"method": "The volume that VASP's r²SCAN+rVV10 gave after the learned potential's quench.", "known_error": "It was 4% from the measured density (root mean square) in 45 oxide glasses and dense films.", "g_per_cm3": 6.41}, "thermal_conductivity": {"method": "Calculated by the harmonic theory of Allen and Feldman, in r²SCAN+rVV10 without spin, by our plane-wave PAW DFT code. That relaxed the cell's atoms again at its volume, to 0.003 eV/Å, and found its force constants by perturbation theory, at 500 eV and Γ. They were interpolated to 4×4×4 wavevectors, with the long-ranged forces of the Born charges. A mode's diffusivity sums its couplings to the others by the heat flux, and we gave that sum's delta function a Gaussian's standard deviation of 1.3 meV, which is four spacings of the lower half of the modes. The modes have Bose–Einstein statistics, and the structure is frozen at every temperature. Anharmonicity, the long free paths of sound waves, any electrons' heat and a film's interfaces are left out.", "known_error": "It usually reads low, and it failed its check on films. For about 55 bulk oxide glasses at room temperature, it gave a median 0.8 of the measured value, and 0.65 to 1.1 for eight in ten. About a quarter of those were measured as diffusivities, which we multiplied by our own heat capacities. For 19 oxide and nitride films the median was 0.8 too, but that range was 0.5 to 1.6, and it predicted the changes between one laboratory's films no better than assuming none. In–Zn and In–Ga–Zn oxides read 0.45 to 0.75, and no oxide of Hf or Zr could be checked. Other temperatures are nearly unchecked, and the cold values can be much lower still, as Si₃N₄'s was at 100 K.", "cautions": ["Some of these results are doubtful; see the notes after them."], "at_300_k_w_per_m_k": 0.768, "along_x_y_and_z_at_300_k_w_per_m_k": [0.8, 0.773, 0.729], "by_temperature_w_per_m_k": {"100 K": 0.378, "150 K": 0.52, "200 K": 0.629, "250 K": 0.709, "300 K": 0.768, "400 K": 0.844, "500 K": 0.889, "600 K": 0.917}, "notes_on_the_results": {"cautions": ["In this cell, some interpolated modes away from Γ are imaginary, and are left out."]}}, "dielectric_response": {"method": "Perturbation theory in r²SCAN+rVV10 by our DFT code, on a shifted 2×2×2 mesh, with the ions' part from the harmonic modes at Γ. One soft mode can dominate that part in a cell.", "known_error": "These weren't themselves checked against measurements. In 356 oxide cells both constants were a median 2% above those of a method in VASP, whose static constant erred by about 25% against measured oxides. That one was 1.6 to 1.8 times too high for five of nine films with much La or Zr, and only 0.4 to 0.6 of the four highest measured constants, those of Nb₂O₅, SrTa₂O₆, LaLuO₃ and a bismuth borate.", "electronic_dielectric_constant": 3.47, "static_dielectric_constant": 12.1, "mean_born_charges_e": {"Al": 2.91, "Hf": 4.71, "O": -2.12, "Si": 3.5}}, "run_times": ["r²SCAN+rVV10 relaxation, perturbation theory with a field and Allen–Feldman sums in our DFT code (104 atoms): 708 s on 16 vCPUs (AMD EPYC)."]}